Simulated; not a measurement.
{"formula": "RbNpN2", "space_group": "C2/m", "property": "orbital make-up of the electronic states", "method": {"name": "r²SCAN, with Löwdin's projections of the states", "program": "our DFT code", "known_error": "In our tests on 61 crystals, our DFT code and VASP agreed within 0.05 eV on a centre and 1 point on a share nine times in ten, but another choice of orbitals often changes a share by 10 to 60% of itself, and typically moves a centre by 0.1 eV, or by 0.3 for an early metal's d and 0.7 for a metal's p."}, "notes": ["Our DFT code projects the states on free atoms' orbitals, made orthogonal by Löwdin's method, and our own script averages over energy, so counts and shares are approximate.", "A shell's centre is the mean energy of the middle 80% of its filled states, over all its element's atoms, and its marks are the means around their 10% and 90% points. Its count includes its share of the bonds, so a formally empty shell has one too.", "What a shell has below the lowest energy that is counted, as in the 2s bands of N, O and F, is left out, so its count can be short.", "Energies are from the valence-band top, and states are counted down to −12 eV, or −17 for Rb 4p. A shell may have gaps between its marks, so its centre is a mean and needn't be a level. Weight in a distant band can pull a mark far out, and the centre too.", "In reality the 5f states of Np are much changed by spin–orbit coupling and by correlation, which are left out, so their figures are only a rough guide.", "The shares of the highest filled and the lowest empty state are means over any states that are degenerate with them. Those within 0.3 eV can differ, since a flatter band nearby can outweigh that state.", "The rest of the states lies in shells that aren't named, such as most elements' outer s, or in no orbital, as between the atoms. Most metals' empty p shells aren't projected on, so their neighbours' counts and shares take in part of that weight.", "The d shell of Np is wide enough to take in part of the neighbours' states, so its weight in the filled states can be too high.", "These states are calculated without spin–orbit coupling, which would split Rb 4p.", "The remaining notes are on the crystal's structure and ground state.", "A partly filled 5f shell has several states in r²SCAN, and a calculation can end in one that is up to 0.1 eV per atom above the lowest, with another gap and another ranking of the magnetic orders. An order of the 5f electrons can distort a crystal far more here than it really does: in our tests it strained a cubic one by 3.5%.", "The ground state's moments on neptunium are the spins alone, without the orbital moments that spin–orbit coupling brings. The real moments on neptunium, and their order, may be quite different, or they may vanish.", "r²SCAN puts the filled 5f levels of neptunium too high and the empty ones too low, so the real gap may be much wider than r²SCAN's.", "With spin–orbit coupling a gap in r²SCAN is usually too narrow, so it needn't be nearer the real one than the gap without.", "r²SCAN can choose the wrong magnetic order, or give one to a crystal that really has none."], "caution": "The crystal's structure or ground state is in some doubt; see the notes after the results.", "structure": {"cell": {"a": 5.905, "b": 3.784, "c": 6.833, "beta": 102.7}, "sites": [["Rb", "2a", 0, 0, 0], ["Np", "2d", 0, 0.5, 0.5], ["N", "4i", 0.2599, 0, 0.6607]], "relaxed_in": "r²SCAN", "starting_structure": "a calculated one from the Alexandria database"}, "values": {"filled_shells": {"Rb 4p": {"electrons_per_atom": 5.9, "centre_eV": -12.68, "lower_mark_eV": -13.4, "upper_mark_eV": -12.2}, "Np 6d": {"electrons_per_atom": 1.8, "centre_eV": -3.5, "lower_mark_eV": -5.6, "upper_mark_eV": -2.4}, "Np 5f": {"electrons_per_atom": 3.9, "centre_eV": -1.29, "lower_mark_eV": -3.0, "upper_mark_eV": -0.3}, "N 2p": {"electrons_per_atom": 3.8, "centre_eV": -2.98, "lower_mark_eV": -4.1, "upper_mark_eV": -1.9}}, "shares_within_0.3_eV_of_the_valence_band_top_percent": {"Np 5f": 91, "N 2p": 5, "Np 6d": 3, "the rest": 1}, "shares_within_0.3_eV_of_the_conduction_band_bottom_percent": {"Np 5f": 73, "Np 6d": 17, "N 2p": 3, "the rest": 6}, "shares_of_the_highest_filled_state_percent": {"Np 5f": 93, "N 2p": 5, "the rest": 1}, "shares_of_the_lowest_empty_state_percent": {"Np 6d": 63, "N 2p": 4, "the rest": 33}, "other_spins_edge_below_the_valence_band_top_eV": 0.53, "other_spins_edge_above_the_conduction_band_bottom_eV": 0.26, "top_and_bottom_have_opposite_spins": false}, "ground_state": {"method": "r²SCAN", "program": "our DFT code", "energy_above_hull_meV_per_atom": 0, "magnetic_order": "ferromagnetic", "kind_of_order_is_decided_in_this_method": false}, "notes_on_the_results": {"notes": ["The highest energy at which Rb 4p holds most of the states is −12.12 eV, and the next band begins 0.45 eV above that.", "The remaining notes are on the crystal's structure and ground state.", "The crystal's relaxation began in space group R-3m with 4 atoms in the primitive cell, and didn't keep that symmetry.", "The magnetic order is undecided, since the lowest states are too close to rank with confidence.", "The gap depends on the order: in r²SCAN and on the same k-points, another state, with opposed spins and no net moment, has a gap that is 0.43 eV wider."]}, "run_times": {"this_property": ["Our DFT code, r²SCAN single point with density of states (8 atoms, 320 k-points, 2,250-point k-mesh for the density of states, spin-polarised): 60 s on 16 vCPUs (Intel Xeon)."]}}